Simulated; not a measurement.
{"title": "F₂ breaking the Si–Si dimer bond of (*Si)₂(*SiBr)SiBr, on Si(100)-(2×1), with one Br on each dimer atom", "sort": "cleavage of a dimer bond", "process": "chemical etching, by neutral molecules or atoms in a vacuum, with no ions, light or solvent", "equation": "(*Si)₂(*SiBr)SiBr + F₂(g) → (*Si)₂SiBrF + *SiBrF", "notation": "A star marks an atom that is bound to the rest of the solid, a dot a dangling bond, and (g) one molecule or atom in the gas.", "surface": "Si(100)-(2×1), with one Br on each dimer atom.", "molecules": ["F₂, fluorine"], "series": [{"series": "A molecule breaks one of a surface atom's bonds (the proton's relay: none; the surface: Si(100)-(2×1), with one Br on each dimer atom; the site: 1; the bond: to *SiBr (a dimer bond); the atom's end groups: Br; the atom's bonds to the solid: 3)", "what_changes": "the etchant", "here": "F₂"}, {"series": "A molecule breaks one of a surface atom's bonds (the etchant: F₂; the proton's relay: none; the atom's end groups: Br; the atom's bonds to the solid: 3; the kind of bond: one to the solid)", "what_changes": "the surface and its site", "here": "Si(100)-(2×1), with one Br on each dimer atom; site 1; (*Si)₂(*SiBr)SiBr; bond to *SiBr (a dimer bond)"}, {"series": "A molecule breaks one of a surface atom's bonds (the etchant: F₂; the proton's relay: none; the surface: Si(100)-(2×1), with one Br on each dimer atom; the site: 1; the atom's end groups at first: Br; the kind of bond: one to the solid; the earlier steps' gas: Br₂)", "what_changes": "the number of earlier steps on that atom", "here": "0, (*Si)₂(*SiBr)SiBr, bond to *SiBr (a dimer bond)"}], "method": {"slab": "The slab was cut from the bulk crystal, with 7 atomic layers and an H-capped back. The lowest 2 layers and their H are held. For this record DFT relaxed all but the 32 held atoms of the slab's 80 (Si₅₆H₁₆Br₈), in a periodic cell of 10.87 by 10.87 Å at 90° (1.18 nm²) that is 27.5 Å high. The cell's sides and the held atoms' places were set beforehand, with our DFT code, another plane-wave PAW code.", "dft": "Plane-wave PAW DFT in VASP 6.6.1, with a cutoff of 500 eV, a 2×2 mesh of k-points shifted from Γ by 0.5 and 0.5 of a step, Gaussian smearing of 0.01 eV and a dipole correction. Each gas is one molecule in a box, at the same cutoff. The PAW datasets are VASP's Br_GW, F_GW_new, H_GW and Si, whose projectors are applied in real space on slabs. Structures were converged on r²SCAN+rVV10's own forces, to 0.03 eV/Å unless a doubt says otherwise, by our optimiser, in which a learned potential only chooses the next point. A few later relaxations took BFGS steps instead. Each energy is then a single point from a fresh start, with its total moment held at a whole number. Where a closed shell on a slab had orbitals that polarise easily, or a narrow gap, a start with opposed moments was tried too, and a triplet if that won, if the gap was narrow or, in r²SCAN+rVV10, if one atom had filled and empty levels close together. A molecule with a small gap was tried at other total moments. Other methods began from r²SCAN+rVV10's moments, and on a slab kept an open shell's total. The lowest state is given, and that search can miss a lower one. The values in HSE06-D3(BJ), rev-vdW-DF2 and RPBE are such single points on r²SCAN+rVV10's structures, and not those methods' own minima or saddles. RPBE has no dispersion term, so can put a state that dispersion binds, as it does a large adsorbed molecule, far too high. Short launches in RPBE start each run, seed its spins, and print the charges of r²SCAN+rVV10's orbitals, which they then hold still. Their energies and forces, of which VASP can warn, aren't used. HSE06's exact exchange is on VASP's coarser grid (PRECFOCK = Fast), which by an estimate puts about 1% of such cases off by 0.02 to 0.05 eV, or over 10% of a small value.", "search": "Paths were searched with the potential PET-MAD (PET-MAD-S 1.6, learned from r²SCAN without spin), with D3(BJ) added. From 1 choice of reacting atoms it relaxed 101 poses with the bonds half made, tried to climb from 9 of them to saddles, and drove the bonds from 26 other starts, and found 1 path. One of the lowest paths was then tried in DFT. A path, or another reaction altogether, may exist. Beside those counts, a second search from 28 new starts, with another learned potential, offered DFT no further path. Paths that begin after some other reaction were refused. Products with no other broken bond were also sought from every side of the bond. In a further try DFT led the etchant to the bond along 1 open line, which PET-MAD had helped to choose. On a line, one of the etchant's atoms was held near points 0.2 Å apart while the rest relaxed roughly, and was then let go. Saddles were sought freely from the humps of any line that ended as asked. Of 1 start, none gave the step's new bonds with no other change, and 1 took the etchant to another atom or bond.", "zero_point_terms": "They are harmonic, from the vibrations of 10 atoms at and around the reacting bonds, with all the others held. DFT's are from central differences of 0.03 Å, which soften the turning of an X–H, so that a free H₂'s or HF's reads up to about 200i cm⁻¹. "}, "known_errors": ["Where 17 saddles from the same search were set against experiments, mostly for small molecules on silicon and metals, r²SCAN+rVV10's energy from the gas was off by 0.38 eV on average (70% of their mean size), and too low in 16. Against seven measured activation energies of eliminations from silanes, halodisilanes and germanes in the gas, r²SCAN+rVV10 with zero-point terms was off by 0.18 eV on average (8%), and missed our mark on the changes between like reactions (0.28 eV off, or about 100% of their mean size). On those molecules ωB97M-V (7%) and CCSD(T) (5%) met our marks. The highest step of one atom's removal didn't predict the measured activation energies of eight whole etches of Si and SiO₂, and missed our mark. Three of those, all by halogens or their atoms, had a stage for which no path to a stable product was found, and the other five were off by 0.8 eV on average (about 80%). These checks, and any counts of repeated searches, are from calculations in our DFT code, another code. The quickest 26 of 28 steps that were searched afresh in both codes had the same sort of outcome, though in one a search found only a part of the path. Their r²SCAN+rVV10 barriers and other energies differed by a mean 0.018 eV (under 2%), and by at most 0.05 eV but for two reaction energies (0.13 and 0.28 eV), whose searches probably found different products. The other 2 weren't compared.", "In a random 44 steps with a whole barrier, a harder search from another seed moved that by a mean 0.04 eV (3%), and lowered no highest saddle by over 0.05 eV, but in two it found only a barrier 0.3 or 0.5 eV (5 or 48%) higher. Of eight with a partial or stray path, it lowered one by 1.05 eV (75% of those barriers' mean). Of 11 with no barrier, it gave a saddle in one. ", "Energies are electronic ones, extrapolated to no smearing, with no zero-point, thermal or entropy terms and no spin–orbit coupling. They hold for this slab and coverage, and the slab's size wasn't varied for this case."], "doubts": ["In this step both of the molecule's halves form new bonds. A step in which one atom is taken and the rest escapes as a radical wasn't searched, and may be easier."], "reacting_bonds": {"mechanism_searched": "The reacting Si atom gains F, and the Si atom from which it parts gains F.", "where_the_product's_search_began": "directly", "bonds_to_form": ["Si49–F81", "Si52–F82"], "bonds_to_break": ["F81–F82", "Si49–Si52"]}, "outcome": "No path for this step was found, so the barrier is unknown. The search ended thus: “The etchant had already reacted where the path began.” The product is the lowest that a separate search with the potential found, relaxed by DFT. That was the first search's, and a lower one was then found.", "values": [{"quantity": "barrier", "definition": "No path was found.", "eV": null}, {"quantity": "adsorption energy", "definition": "The energy of the adsorbed complex less that of the reactants apart. It's negative where the gas binds, before it reacts. Only places near the reacting sites were searched.", "eV": {"r²SCAN+rVV10": -0.18, "HSE06-D3(BJ)": 0.05, "rev-vdW-DF2": -0.25, "RPBE": 0.0}, "agreement": "The slab's 3 methods with dispersion disagree on the sign, and span 0.30 eV, or 167% of r²SCAN+rVV10's value.", "zero_point_term_to_add_eV": {"r²SCAN+rVV10": 0.0}}, {"quantity": "reaction energy", "definition": "The energy of the surface after the step less that of the reactants apart. It's negative where the step releases energy.", "eV": {"r²SCAN+rVV10": -6.42, "HSE06-D3(BJ)": -6.06, "rev-vdW-DF2": -6.03, "RPBE": -5.01}, "agreement": "The slab's 3 methods with dispersion agree on the sign, and span 0.39 eV, or 6% of r²SCAN+rVV10's value. RPBE, without dispersion, has the same sign as r²SCAN+rVV10.", "zero_point_term_to_add_eV": {"r²SCAN+rVV10": 0.08}}, {"quantity": "reaction energy to the lowest product found", "definition": "The same equation's energy, to the lowest product found, which was built from another form of it by exchanging the places of unlike groups on one or two atoms, and relaxed by DFT. No path to that product was calculated. This case's series take this value. Its route or site: directly. In it Si49 is bonded to F81, Br73, Si48 and Si41; Si52 is bonded to F82, Br76, Si43 and Si44; F81 is bonded to Si49; F82 is bonded to Si52.", "eV": {"r²SCAN+rVV10": -7.42, "HSE06-D3(BJ)": -7.13, "rev-vdW-DF2": -6.96, "RPBE": -6.06}, "agreement": "The slab's 3 methods with dispersion agree on the sign, and span 0.46 eV, or 6% of r²SCAN+rVV10's value. RPBE, without dispersion, has the same sign as r²SCAN+rVV10."}], "states": {"about": "All of these are r²SCAN+rVV10's, unless a key names another method. An atom's number is its place in the cell, and a bonded neighbour is any atom within about 1.3 times the sum of the covalent radii, which at a saddle can be a mere contact. Energies count from the surface before the step, with any arriving gas far away. A slab's gap and edges are those of the whole thin slab at its k-points, surface states and underside included, so they aren't the material's own. Those points omit Γ, so they can overstate even the slab's gap, and serve only to compare states. Where a molecule has no bound empty level, its LUMO is a state of its box. The dipole is the whole cell's, and is positive where its positive end is on top. Bader's charges are left out where their basins were doubtful, and on a slab with covalent bonds between like atoms, where their signs can mislead. Hirshfeld's are on another scale, and are usually several times smaller. ", "in_order": [{"state": "the surface before the step", "is": "a minimum", "lengths_Å": {"Si49–Si52": 2.42}, "bonded_neighbours_Å": {"Si49": "Br73 2.22, Si41 2.35, Si48 2.35, Si52 2.42", "Si52": "Br76 2.22, Si43 2.35, Si44 2.35, Si49 2.42"}, "hirshfeld_charges_e": {"Si49": 0.08, "Si52": 0.08}, "gap_eV": {"r²SCAN+rVV10": 1.48, "HSE06-D3(BJ)": 1.93}, "band_edges_from_the_vacuum_eV": {"r²SCAN+rVV10": {"highest_filled": -5.95, "lowest_empty": -4.47}, "HSE06-D3(BJ)": {"highest_filled": -6.26, "lowest_empty": -4.33}}, "dipole_e_Å": -0.5}, {"state": "the arriving gas", "is": "a molecule of F₂", "lengths_Å": {"F81–F82": 1.4}, "bonded_neighbours_Å": {"F81": "F82 1.40", "F82": "F81 1.40"}, "hirshfeld_charges_e": {"F81": 0.0, "F82": 0.0}, "homo_lumo_gap_eV": {"r²SCAN+rVV10": 4.66, "HSE06-D3(BJ)": 7.13}}, {"state": "the adsorbed complex", "is": "a minimum off the path, the lowest that was found with the gas whole, which may lie at another site", "energy_eV": -0.18, "lengths_Å": {"F81–F82": 1.47, "F82–Br76": 2.56, "F82–Br77": 3.3}, "bonded_neighbours_Å": {"Br76": "Si52 2.24", "Br77": "Si53 2.21", "F81": "F82 1.47", "F82": "F81 1.47"}, "hirshfeld_charges_e": {"Br76": -0.01, "Br77": -0.06, "F81": -0.07, "F82": -0.05}, "gap_eV": {"r²SCAN+rVV10": 0.94, "HSE06-D3(BJ)": 1.84}, "dipole_e_Å": -0.69}, {"state": "the surface after the step", "is": "a minimum", "energy_eV": -6.42, "lengths_Å": {"Si49–F81": 1.65, "Si52–F82": 1.65, "F81–F82": 2.3, "Si49–Si52": 3.45}, "bonded_neighbours_Å": {"Si49": "F81 1.65, Br73 2.18, Si48 2.32, Si41 2.41", "Si52": "F82 1.65, Br76 2.18, Si44 2.32, Si43 2.41", "F81": "Si49 1.65", "F82": "Si52 1.65"}, "hirshfeld_charges_e": {"Si49": 0.23, "Si52": 0.23, "F81": -0.16, "F82": -0.16}, "gap_eV": {"r²SCAN+rVV10": 1.59, "HSE06-D3(BJ)": 2.04}, "band_edges_from_the_vacuum_eV": {"r²SCAN+rVV10": {"highest_filled": -5.94, "lowest_empty": -4.35}, "HSE06-D3(BJ)": {"highest_filled": -6.27, "lowest_empty": -4.23}}, "dipole_e_Å": -0.5}]}, "structures": {"about": "Positions in Å of the reacting groups and the atoms that hold them, with the vacuum along +z. The minima and saddles are r²SCAN+rVV10's. The slab is periodic in its plane, so two bonded atoms may be printed a cell apart.", "the surface before the step": "Si41 4.14 6.73 13.72; Si43 4.01 1.42 13.72; Si44 6.73 4.14 13.71; Si48 1.43 4.01 13.72; Si49 3.22 4.93 14.92; Si52 4.93 3.22 14.92; Br73 2.71 5.46 17.02; Br76 5.45 2.71 17.02", "the surface after the step": "Si41 4.11 6.59 13.80; Si43 4.05 1.56 13.80; Si44 6.95 4.10 13.63; Si48 1.20 4.05 13.63; Si49 2.69 5.10 15.07; Si52 5.46 3.05 15.07; Br73 2.31 6.22 16.92; Br76 5.85 1.92 16.90; F81 3.02 3.62 15.72; F82 5.14 4.52 15.72"}, "run_times": ["search for the step's paths with the learned potential PET-MAD and D3(BJ), 2 runs (82 atoms): 1,955 to 5,528 s each on 16 vCPUs (AMD EPYC).", "starts for a second search with the learned potential PET-MAD and D3(BJ), 2 runs (82 atoms): 213 to 318 s each on 8 vCPUs (AMD EPYC).", "searches for saddles and their ends with a learned potential, and not DFT, 2 runs (82 atoms): 190 to 289 s each on one shared H100.", "search for the lowest product with the learned potential PET-MAD and D3(BJ) (82 atoms): 267 s on 16 vCPUs (AMD EPYC).", "single points of a molecule or a capped cluster in HSE06-D3(BJ), ωB97M-V, r²SCAN+rVV10, in a triple-zeta basis, in PySCF, 3 runs (23 to 25 atoms): 252 to 415 s each on 16 vCPUs (AMD EPYC).", "single points of a molecule or a capped cluster in HSE06-D3(BJ), ωB97M-V, r²SCAN+rVV10, in a triple-zeta basis, in PySCF (2 atoms): 13 s on 8 vCPUs (AMD EPYC).", "search for open lines to the bond with the learned potential PET-MAD and D3(BJ) (82 atoms): 705 s on 16 vCPUs (AMD EPYC).", "search for an intact product with the learned potential PET-MAD and D3(BJ) (82 atoms): 260 s on 16 vCPUs (Intel Xeon)."]}